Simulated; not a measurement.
{"formula": "Cr5B2P", "space_group": "I4/mcm", "property": "vacancy", "of": {"defect": "P vacancy", "charge": 0}, "method": {"name": "r²SCAN supercell, relaxed in a fixed cell", "program": "dft", "known_error": "In 25 pure metals the vacancy's energy was 0.3 eV from the measured one on average and up to 1.1 eV off; no alloy or metallic compound was checked, and of magnetic compounds only two oxides, whose O vacancies were 0.3 and 0.9 eV too high."}, "notes": ["It is in a ferrimagnetic supercell of 80 atoms that repeats every 10.2 Å.", "In the compound the chemical potential of P is at most its element's, and wherever it is lower, the vacancy costs less by as much.", "The remaining notes are on the crystal's structure and ground state.", "r²SCAN puts the magnetic metals Cr, Fe and Co too low in energy beside many of their compounds, so one that has been made can seem unstable, most of all where that element is among its competing phases.", "r²SCAN can give a metal moments that are too large, or that the real one lacks, and can choose the wrong order."], "caution": "The crystal's structure or ground state is in some doubt; see the notes after the results.", "structure": {"cell": {"a": 5.594, "c": 10.284}, "sites": [["Cr", "4c", 0, 0, 0], ["Cr", "16l", 0.171, 0.671, 0.138], ["B", "8h", 0.3835, 0.8835, 0], ["P", "4a", 0, 0, 0.25]], "relaxed_in": "r²SCAN", "starting_structure": "a calculated one from the Materials Project"}, "values": {"formation_energy_with_its_atom_put_in_its_element_eV": 4.25, "the_same_with_no_atom_moved_eV": 4.53, "element_as": "black P (space group Cmce; measured enthalpies usually start from red P or else from white P, which lies higher)", "change_of_net_moment_muB": null}, "ground_state": {"method": "r²SCAN", "program": "dft", "energy_above_hull_meV_per_atom": 11, "magnetic_order": "ferrimagnetic", "kind_of_order_is_decided_in_this_method": false}, "notes_on_the_results": {"notes": ["Relaxing moves the nearest atoms: 10 Cr by 0.06 Å inwards on average.", "A learned potential (PET-OMat) gave DFT its first guess, and found no other low minimum by pushing the atoms around this vacancy.", "The net moment changed by −8.0 μB, which is so much that the whole supercell's magnetisation has probably changed. So it isn't given as the vacancy's own, and the energy includes any such change.", "The remaining notes are on the crystal's structure and ground state.", "The magnetic order is undecided, since the lowest states are too close to rank with confidence."]}, "run_times": {"this_property": ["The learned potential PET-OMat, relaxations of a supercell with a vacancy (79 atoms, 1 defect position): 33 s on 16 vCPUs (AMD EPYC).", "r²SCAN relaxation in a fixed cell, 2 runs (3×3×3 k-mesh, spin-polarised): 94 s (80 atoms, 4 steps) and 2.9 min (79 atoms, 5 steps) on 16 vCPUs (AMD EPYC).", "r²SCAN single point, 3 runs (spin-polarised): from 1.9 min (79 atoms, 3×3×3 k-mesh) to 6.2 min (79 atoms, 192 k-points) on 16 vCPUs (AMD EPYC), summing to 10 min.", "r²SCAN single point (16 atoms, 135 k-points, spin-polarised): 17 s on 4 vCPUs (AMD EPYC).", "Together these used 4.1 vCPU-hours.", "Its runs, timed or not, include those on the perfect crystal, but not any shared ones behind its element's energy."]}}